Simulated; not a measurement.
{"formula": "Na2Ni3(PO4)2(OH)2", "space_group": "C2/m", "property": "effective masses", "method": {"name": "r²SCAN+U without spin–orbit coupling or phonons, as the bare bands' conductivity masses, averaged over each edge's carriers at 300 K", "program": "The DFT code and BoltzTraP2 26.3.1"}, "notes": ["A carrier's mass is the harmonic mean over directions.", "The distance to the next band is the least at one k-point, among the states within 0.1 eV of the edge.", "The masses are averaged over magnetic domains.", "The moments are held in their order, which a real crystal may have lost at 300 K. Another order, even of nearly the same energy, can halve or double a heavy mass.", "Values are capped at 50 mₑ. A heavier mass is only rough, and the interpolation's noise can make it far too light.", "These masses can depend strongly on the U, and with the same U two codes differed by a quarter in one of our tests. Real carriers in such a crystal may hop as small polarons, which are left out.", "The remaining notes are on the crystal's structure and ground state.", "In our tests on oxides of divalent Mn or Ni, the gap in r²SCAN with a U was mostly too narrow, by up to 1.8 eV.", "r²SCAN+U can choose the wrong magnetic order, or give one to a crystal that really has none."], "caution": "Some of these results are doubtful; see the notes after them.", "structure": {"cell": {"a": 14.238, "b": 5.679, "c": 4.941, "beta": 104.07}, "sites": [["Na", "4i", 0.2325, 0, 0.2863], ["Ni", "2a", 0, 0, 0], ["Ni", "4h", 0, 0.2677, 0.5], ["H", "4i", 0.1426, 0, 0.7534], ["P", "4i", 0.3742, 0, 0.9032], ["O", "4i", 0.0722, 0, 0.7113], ["O", "4i", 0.2639, 0, 0.8059], ["O", "4i", 0.4046, 0, 0.2277], ["O", "8j", 0.0881, 0.2749, 0.2173]], "relaxed_in": "r²SCAN+U (U = 2.4 eV on Ni)", "starting_structure": "a calculated one from the Materials Project"}, "values": {"electron_mass_mₑ": "over 50", "electron_masses_by_direction_mₑ": {"along b": 27, "at 3° from c": "over 50", "at 3° from the normal to the bc plane": "over 50"}, "electron_density_of_states_mass_mₑ": 17, "effective_density_of_conduction_states_at_300_K_per_cm3": 1.7e+21, "distance_to_the_next_conduction_band_of_its_spin_eV": 0.01, "hole_mass_mₑ": 9.6, "hole_masses_by_direction_mₑ": {"along c": 4.5, "along b": 15, "normal to the bc plane": 43}, "hole_density_of_states_mass_mₑ": 7.4, "effective_density_of_valence_states_at_300_K_per_cm3": 5e+20, "distance_to_the_next_valence_band_of_its_spin_eV": 0.04}, "ground_state": {"method": "r²SCAN+U", "program": "dft", "energy_above_hull_meV_per_atom": 0, "magnetic_order": "antiferromagnetic"}, "notes_on_the_results": {"notes": ["Electrons: 26.8 mₑ along b, 64 at 3° from c and 180 at 3° from the normal to the bc plane, with a harmonic mean of 51. Their density-of-states mass, with all bands and valleys, is 16.8 mₑ. At the edge's own wavevector, the next band of its spin lies 0.16 eV higher. Among the states within 0.1 eV of the edge, that vertical distance falls to about 0.01 eV.", "The magnetic cell is twice as large as the crystal's primitive cell. That folds the bands, so the next band can be the same one, brought from another wavevector."], "on_the_method": {"known_error": "We have no test on magnets or on bands as narrow as its electrons' and holes', whose masses depend strongly on the functional and the U, and whose real carriers often hop as small polarons."}}, "run_times": {"this_property": ["r²SCAN+U single point with band energies, 4 runs (38 atoms, 128 k-points, spin-polarised): from 71 s (bands at 71 k-points) to 3.1 min (bands at 320 k-points) on 16 vCPUs (AMD EPYC), summing to 8.8 min.", "BoltzTraP2, band interpolation and Boltzmann transport (38 atoms, 20 bands, 234 irreducible k-points): 6 s on 4 vCPUs (AMD EPYC).", "Together these used 2.4 vCPU-hours."]}}